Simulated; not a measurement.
{"formula": "IrPtBi6", "space_group": "C2/m", "property": "relaxed structure and formation energy", "method": {"name": "r²SCAN+rVV10", "program": "dft"}, "notes": ["A learned potential took the relaxation's first steps, and DFT finished it. No distortion of lower symmetry was looked for, except any that an order of spins or orbitals brings, so the crystal may be unstable against one.", "The values with spin–orbit coupling rest on a further run, with no atom moved. All the others leave it out. In our tests on four compounds of Pb, formation energies lay 0.12 eV per atom below measured enthalpies on average without the coupling, and 0.03 below with it.", "The hull is built from a list of measured and predicted phases of these elements, in the same method. Most of those were relaxed by a learned potential and then loosely by DFT, which in a few left the potential's cell as it was.", "In our tests the cohesive energies of 22 transition metals missed by 0.4 eV per atom on average, and a compound carries its elements' errors in proportion.", "Without spin–orbit coupling, which lowers free atoms of Tl, Pb, Bi and Po, the cohesive energy is too high.", "The states at the Fermi level are averaged over about 0.1 eV.", "A label such as Bi1 counts that element's sites, in the structure's order.", "The formation energy is relative to fcc Ir, fcc Pt and rhombohedral Bi.", "Our list of phases has no other structure of this formula, so none was compared."], "values": {"formation_energy_eV_per_atom": -0.091, "energy_above_hull_meV_per_atom": 37, "cohesive_energy_eV_per_atom": 3.72, "band_gap_eV": 0.0, "states_at_fermi_level_per_eV_per_atom": 0.57, "unenhanced_sommerfeld_coefficient_mJ_per_K2_per_mol_of_atoms": 1.34, "density_g_per_cm3": 11.69, "volume_Å3_per_atom": 29.14, "magnetic_order": "none", "formation_energy_with_spin_orbit_eV_per_atom": -0.018, "band_gap_with_spin_orbit_eV": 0.0, "states_at_fermi_level_with_spin_orbit_per_eV_per_atom": 0.58, "dimensions_of_bonding": 3, "is_polar": false, "nearest_neighbours_Å": {"Ir–Bi": 2.72, "Pt–Bi": 2.76}, "neighbours": {"Ir": "6 Bi (4 at 2.72 and 2 at 2.73 Å) [octahedron, angles 85 to 95°]", "Pt": "6 Bi at 2.76 Å [octahedron, angles 84 to 96°]", "Bi1": "2 Pt at 2.76 Å (125° apart) and 2 Bi at 3.05 and 3.18 Å", "Bi2": "2 Ir at 2.73 Å (127° apart) and 2 Bi at 3.05 and 3.18 Å", "Bi3": "1 Ir at 2.72 Å, 1 Pt at 2.76 Å and 2 Bi at 3.06 and 3.18 Å", "Bi4": "1 Ir at 2.72 Å, 1 Pt at 2.76 Å and 2 Bi at 3.06 and 3.18 Å"}, "lowest_mixture_of_other_formulas": [{"formula": "IrBi3", "space_group": "Im-3", "share_of_atoms": 0.5, "formation_energy_eV_per_atom": -0.052, "structure_is_by_analogy": true}, {"formula": "PtBi2", "space_group": "Pbca", "share_of_atoms": 0.375, "formation_energy_eV_per_atom": -0.274, "structure_is_from": "the Materials Project"}, {"formula": "Bi", "share_of_atoms": 0.125}], "energy_above_that_mixture_meV_per_atom": 37}, "structure": {"cell": {"a": 13.803, "b": 9.77, "c": 9.771, "beta": 134.95}, "sites": [["Ir", "4e", 0.25, 0.25, 0], ["Pt", "4f", 0.25, 0.25, 0.5], ["Bi", "4i", 0.1569, 0, 0.3143], ["Bi", "4i", 0.169, 0, 0.014], ["Bi", "8j", 0.0023, 0.3435, 0.8395], ["Bi", "8j", 0.1563, 0.163, 0.659]], "relaxed_in": "r²SCAN+rVV10", "before_relaxation": {"source": "a calculated one from the Alexandria database", "space_group": "C2/m", "cell": {"a": 13.967, "b": 9.89, "c": 9.895, "beta": 134.86}, "sites": [["Ir", "4e", 0.25, 0.25, 0], ["Pt", "4f", 0.25, 0.25, 0.5], ["Bi", "4i", 0.1563, 0, 0.3142], ["Bi", "4i", 0.1683, 0, 0.0121], ["Bi", "8j", 0.0025, 0.3427, 0.8404], ["Bi", "8j", 0.1572, 0.1623, 0.6601]]}}, "notes_on_the_results": {"notes": ["No lower state came from starting with parallel or opposed spins."], "on_the_method": {"known_error": "On compounds with a large volume per atom in our tests, it missed measured formation enthalpies by 0.06 eV per atom and volumes by 1.7% on average. Its competing phases and elements may have used any of our builds. Put on one zero, their energies agreed within 0.13 meV per atom in nine of ten, but about one magnetic run in fifty ended in another state."}}, "run_times": {"relaxation_and_ground_state": ["The learned potential PET-MAD, first guess at the structure, which DFT may not use (16 atoms): 9 s on 4 vCPUs (AMD EPYC).", "r²SCAN+rVV10 single point, 12 runs: from 10 s (16 atoms, 3×3×3 k-mesh, spin-polarised) to 60 s (32 atoms, 36 k-points, spin-polarised, light settings) on 16 vCPUs (Intel Xeon), summing to 5.5 min.", "r²SCAN+rVV10 relaxation (16 atoms, 105 k-points, 5 steps): 26 s on 16 vCPUs (Intel Xeon).", "r²SCAN+rVV10 single point with band energies (16 atoms, 105 k-points, bands at 171 k-points): 53 s on 16 vCPUs (Intel Xeon).", "r²SCAN+rVV10 single point with density of states (16 atoms, 45 k-points, 360-point k-mesh for the density of states): 21 s on 16 vCPUs (Intel Xeon).", "r²SCAN+rVV10+SOC single point with density of states (16 atoms, 45 k-points, 360-point k-mesh for the density of states): 77 s on 16 vCPUs (Intel Xeon).", "Together these used 2.3 vCPU-hours."]}}